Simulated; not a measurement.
{"formula": "Sr2AuZn2", "space_group": "C2/m", "property": "relaxed structure and formation energy", "method": {"name": "r²SCAN", "program": "dft", "known_error": "On alloys and other crystals with few anions or none in our tests, it missed measured formation enthalpies by 0.05 eV per atom and volumes by 1.5% on average. Its competing phases and elements may have used any of our builds. Put on one zero, their energies agreed within 0.13 meV per atom in nine of ten, but about one magnetic run in fifty ended in another state."}, "notes": ["A learned potential took the relaxation's first steps, and DFT finished it. No distortion of lower symmetry was looked for, except any that an order of spins or orbitals brings, so the crystal may be unstable against one.", "The values with spin–orbit coupling rest on a further run, with no atom moved. All the others leave it out.", "The hull is built from a list of measured and predicted phases of these elements, in the same method. Most of those were relaxed by a learned potential and then loosely by DFT, which in a few left the potential's cell as it was.", "In our tests the cohesive energies of 22 transition metals missed by 0.4 eV per atom on average, and a compound carries its elements' errors in proportion.", "The states at the Fermi level are averaged over about 0.1 eV.", "A label such as Sr1 counts that element's sites, in the structure's order.", "The formation energy is relative to fcc Sr (ferromagnetic in r²SCAN, unlike the real metal; the moments lower that metal by about 8 meV per Sr atom), fcc Au and hcp Zn.", "Our list of phases has no other structure of this formula, so none was compared."], "values": {"formation_energy_eV_per_atom": -0.45, "energy_above_hull_meV_per_atom": 26, "cohesive_energy_eV_per_atom": 2.44, "band_gap_eV": 0.0, "states_at_fermi_level_per_eV_per_atom": 0.58, "unenhanced_sommerfeld_coefficient_mJ_per_K2_per_mol_of_atoms": 1.37, "density_g_per_cm3": 6.07, "volume_Å3_per_atom": 27.53, "magnetic_order": "none", "formation_energy_with_spin_orbit_eV_per_atom": -0.458, "band_gap_with_spin_orbit_eV": 0.0, "states_at_fermi_level_with_spin_orbit_per_eV_per_atom": 0.56, "dimensions_of_bonding": 3, "is_polar": false, "nearest_neighbours_Å": {"Zn–Zn": 2.55, "Au–Zn": 2.63, "Sr–Zn": 3.23, "Sr–Au": 3.26}, "neighbours": {"Sr1": "6 Zn at 3.23 to 3.44 Å, 2 Au at 3.26 Å and 6 Sr at 4.05 to 4.28 Å", "Sr2": "4 Au (2 at 3.30 and 2 at 3.43 Å) and 7 Zn at 3.35 to 3.54 Å", "Au": "3 Zn (2 at 2.63 and 1 at 2.67 Å) and 6 Sr (2 at 3.26, 2 at 3.30 and 2 at 3.43 Å)", "Zn1": "1 Zn at 2.55 Å, 2 Au at 2.63 Å and 6 Sr at 3.23 to 3.42 Å", "Zn2": "1 Au at 2.67 Å, 1 Zn at 2.70 Å (Au–Zn–Zn 116°) and 7 Sr at 3.26 to 3.54 Å"}, "lowest_mixture_of_other_formulas": [{"formula": "SrZn2", "space_group": "Imma", "share_of_atoms": 0.6, "formation_energy_eV_per_atom": -0.246, "structure_is_from": "the Materials Project"}, {"formula": "SrAu", "space_group": "P2_1/m", "share_of_atoms": 0.4, "formation_energy_eV_per_atom": -0.822, "structure_is_from": "the Materials Project"}], "energy_above_that_mixture_meV_per_atom": 26}, "structure": {"cell": {"a": 11.597, "b": 4.492, "c": 11.85, "beta": 116.88}, "sites": [["Sr", "4i", 0.0947, 0, 0.389], ["Sr", "4i", 0.2984, 0, 0.8564], ["Au", "4i", 0.4248, 0, 0.1803], ["Zn", "4i", 0.0414, 0, 0.9169], ["Zn", "4i", 0.3911, 0, 0.3891]], "relaxed_in": "r²SCAN", "before_relaxation": {"source": "a calculated one from the Alexandria database", "space_group": "C2/m", "cell": {"a": 11.633, "b": 4.567, "c": 11.942, "beta": 117.45}, "sites": [["Sr", "4i", 0.0931, 0, 0.389], ["Sr", "4i", 0.3008, 0, 0.8547], ["Au", "4i", 0.421, 0, 0.1785], ["Zn", "4i", 0.0453, 0, 0.9191], ["Zn", "4i", 0.3871, 0, 0.3886]]}}, "notes_on_the_results": {"notes": ["The relaxed crystal is itself among the listed phases, one from Alexandria.", "No lower state came from starting with parallel spins."]}, "run_times": {"relaxation_and_ground_state": ["The learned potential PET-MAD, first guess at the structure, which DFT may not use (10 atoms): 12 s on 4 vCPUs (AMD EPYC).", "r²SCAN single point, 2 runs (10 atoms): 18 s (135 k-points, light settings) and 29 s (40 k-points, spin-polarised) on 4 vCPUs (AMD EPYC).", "r²SCAN single point, 3 runs (10 atoms): from 10 s to 15 s (both of those: 135 k-points, spin-polarised, light settings) on 16 vCPUs (AMD EPYC), summing to 40 s.", "r²SCAN relaxation, 2 runs (10 atoms): 14 s (128 k-points, 5 steps) and 24 s (400 k-points, 4 steps) on 16 vCPUs (AMD EPYC).", "r²SCAN single point with band energies (10 atoms, 200 k-points, bands at 278 k-points): 27 s on 16 vCPUs (AMD EPYC).", "r²SCAN single point with density of states (10 atoms, 100 k-points, 800-point k-mesh for the density of states): 15 s on 16 vCPUs (AMD EPYC).", "r²SCAN+SOC single point with density of states (10 atoms, 100 k-points, 800-point k-mesh for the density of states): 42 s on 16 vCPUs (AMD EPYC).", "Together these used 47 vCPU-minutes."]}}